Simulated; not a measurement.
{"formula": "Rb4Au2BiP", "space_group": "Amm2", "property": "Bader charges", "method": {"name": "r²SCAN+rVV10, with Bader's analysis of the density", "program": "our DFT code", "known_error": "In our tests on over 100 crystals, our DFT code's and VASP's mean charges of an element differed by 0.01 e in the median, and by about 0.3 e at most, in perchlorates, where our DFT code's match a calculation with all the electrons."}, "notes": ["A Bader charge is not an oxidation state: in a salt it's usually smaller, and in an alloy it also counts how the atoms share the space.", "Our own script averages the atoms' charges, and gives any maximum of the density on a bond between two like atoms of a non-metal or metalloid to those atoms.", "The values leave out spin–orbit coupling.", "The remaining notes are on the crystal's structure and ground state.", "With spin–orbit coupling a gap in r²SCAN+rVV10 is usually too narrow, so it needn't be nearer the real one than the gap without."], "caution": "The crystal's structure or ground state is in some doubt; see the notes after the results.", "values": {"mean_charges_e": {"Rb": 0.74, "Au": -0.62, "Bi": -0.81, "P": -0.89}, "mean_basin_volumes_Å3": {"Rb": 30.3, "Au": 34.8, "Bi": 48.9, "P": 36.6}}, "structure": {"cell": {"a": 6.752, "b": 10.652, "c": 7.685}, "sites": [["Rb", "4d", 0, 0.1626, 0], ["Rb", "4e", 0.5, 0.1752, 0.328], ["Au", "4c", 0.2767, 0, 0.6936], ["Bi", "2a", 0, 0, 0.4313], ["P", "2b", 0.5, 0, 0.9335]], "relaxed_in": "r²SCAN+rVV10", "starting_structure": "a calculated one from the Open Quantum Materials Database"}, "ground_state": {"method": "r²SCAN+rVV10", "program": "our DFT code", "energy_above_hull_meV_per_atom": 16, "magnetic_order": "none"}, "notes_on_the_results": {"notes": ["The remaining notes are on the crystal's structure and ground state.", "Spin–orbit coupling narrows the gap in r²SCAN+rVV10 little, if at all. In our tests on such compounds of Pb, Bi or Po, that gap was typically 20 to 30% narrower than HSE06's, which may itself be too wide."]}, "run_times": {"this_property": ["Our DFT code, r²SCAN+rVV10 single point with Bader charges (8 atoms, 144 k-points): 39 s on 4 vCPUs (AMD EPYC)."]}}